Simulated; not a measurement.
{"formula": "Cr2S3", "space_group": "P-31c", "property": "band gap", "method": {"name": "HSE06, without phonons or spin–orbit coupling", "program": "dft", "known_error": "In our tests on 44 magnetic insulators of 3d metals, HSE06 missed the measured gap, mostly an edge of absorption, by 0.7 eV on average, and was usually too wide."}, "notes": ["HSE06 can open a false gap in a magnetic chalcogenide, pnictide or intermetallic compound of V, Cr, Fe, Co or Ni that is really a metal, or make a real gap far too wide: in one of our tests three times the measured one.", "The remaining notes are on the crystal's structure and ground state.", "r²SCAN can choose the wrong magnetic order, or give one to a crystal that really has none."], "caution": "The crystal's structure or ground state is in some doubt; see the notes after the results.", "structure": {"cell": {"a": 5.953, "c": 11.265}, "sites": [["Cr", "2b", 0, 0, 0], ["Cr", "2c", "1/3", "2/3", 0.25], ["Cr", "4f", "1/3", "2/3", 0.5127], ["S", "12i", 0.0158, 0.343, 0.1193]], "relaxed_in": "r²SCAN", "starting_structure": "a calculated one from the Materials Project"}, "values": {"band_gap_eV": 1.38, "gap_type": "direct", "valence_top_at": "Γ", "conduction_bottom_at": "Γ", "least_direct_gap_eV": 1.38}, "measured": ["Measured on Cr2S3 (phase not stated): band gap 0.9 eV.", "Measured on Cr2S3 (R-3): band gap 0.98 eV (powder, UV-Vis absorption).", "Measured on Cr2S3 (phase not stated): band gap 0.9 eV (n-type)."], "ground_state": {"method": "r²SCAN", "program": "dft", "energy_above_hull_meV_per_atom": 0, "band_gap_eV": 0.83, "magnetic_order": "ferrimagnetic", "kind_of_order_is_decided_in_this_method": false}, "notes_on_the_results": {"notes": ["Both edges belong to the majority spin.", "The remaining notes are on the crystal's structure and ground state.", "The magnetic order is undecided, since the lowest states are too close to rank with confidence.", "In its magnetic order, a distortion shifts atoms by up to 0.04 Å, which is averaged out in the structure that is given."]}, "run_times": {"this_property": ["HSE06 single point with band energies (20 atoms, 32 k-points, bands at 2 k-points, spin-polarised): 66 s on 16 vCPUs (AMD EPYC)."]}}